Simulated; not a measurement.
{"formula": "Ni3ZnN", "space_group": "Pm-3m", "property": "orbital make-up of the electronic states", "method": {"name": "r²SCAN, with Löwdin's projections of the states", "program": "our DFT code", "known_error": "In our tests on 61 crystals, our DFT code and VASP agreed within 0.05 eV on a centre and 1 point on a share nine times in ten, but another choice of orbitals often changes a share by 10 to 60% of itself, and typically moves a centre by 0.1 eV, or by 0.3 for an early metal's d and 0.7 for a metal's p."}, "notes": ["Our DFT code projects the states on free atoms' orbitals, made orthogonal by Löwdin's method, and our own script averages over energy, so counts and shares are approximate.", "A shell's centre is the mean energy of the middle 80% of its filled states, over all its element's atoms, and its marks are the means around their 10% and 90% points. Its count includes its share of the bonds, so a formally empty shell has one too.", "What a shell has below the lowest energy that is counted, as in the 2s bands of N, O and F, is left out, so its count can be short.", "In our tests against measurement (in arXiv:1505.05245 and arXiv:2007.11150), r²SCAN put the d states of Zn and Cd 1.6 to 3.2 eV too high.", "Energies are from the Fermi level, and states are counted down to −12 eV, or −17 for Zn 3d. A shell may have gaps between its marks, so its centre is a mean and needn't be a level. Weight in a distant band can pull a mark far out, and the centre too.", "Densities of states are of both spins, and are converged to about 5%, except beside narrow peaks and in dips. Those at the Fermi level are averaged over about 0.1 eV, so beside a steep edge they take in its tail.", "The rest of the states lies in shells that aren't named, such as most elements' outer s, or in no orbital, as between the atoms. Most metals' empty p shells aren't projected on, so their neighbours' counts and shares take in part of that weight."], "values": {"filled_shells": {"Ni 3d": {"electrons_per_atom": 8.8, "centre_eV": -1.97, "lower_mark_eV": -4.5, "upper_mark_eV": -0.6}, "Zn 3d": {"electrons_per_atom": 10.0, "centre_eV": -7.42, "lower_mark_eV": -7.7, "upper_mark_eV": -7.0}, "N 2p": {"electrons_per_atom": 4.3, "centre_eV": -6.93, "lower_mark_eV": -8.6, "upper_mark_eV": -3.1}}, "states_at_the_fermi_level_per_eV_per_atom": 0.48, "mean_states_per_eV_per_atom_in_ranges_from_the_fermi_level": {"−1.5 to 0 eV": 1.41, "−0.3 to 0 eV": 0.92, "0 to 0.3 eV": 0.46, "0 to 1.5 eV": 0.25}, "shares_at_the_fermi_level_percent": {"Ni 3d": 73, "N 2p": 17, "the rest": 10}, "states_at_the_fermi_level_per_eV_per_atom_of_its_element": {"Ni 3d": 0.59, "Zn 3d": 0.003, "N 2p": 0.4}}, "structure": {"cell": {"a": 3.725}, "sites": [["Ni", "3c", 0, 0.5, 0.5], ["Zn", "1a", 0, 0, 0], ["N", "1b", 0.5, 0.5, 0.5]], "relaxed_in": "r²SCAN", "starting_structure": "a calculated one from the Materials Project"}, "ground_state": {"method": "r²SCAN", "program": "our DFT code", "energy_above_hull_meV_per_atom": 0, "magnetic_order": "none"}, "notes_on_the_results": {"notes": ["Within 1.5 eV of the Fermi level the density of states, per eV and atom and averaged over about 0.1 eV, is highest (2.59) at −1.15 eV. It stays above half of that from −1.43 to −0.78 eV. Within 1.5 eV of the Fermi level it is lowest (0.14) at +0.80 eV."]}, "run_times": {"this_property": ["Our DFT code, r²SCAN single point with density of states (5 atoms, 10×10×10 k-mesh, 18×18×18 k-mesh for the density of states): 16 s on 4 vCPUs (AMD EPYC)."]}}